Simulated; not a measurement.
{"formula": "Cs3Y2ScSe6", "space_group": "C2/m", "property": "relaxed structure and formation energy", "method": {"name": "r²SCAN+rVV10", "program": "dft"}, "notes": ["A learned potential took the relaxation's first steps, and DFT finished it. No distortion of lower symmetry was looked for, except any that an order of spins or orbitals brings, so the crystal may be unstable against one.", "The hull is built from a list of measured and predicted phases of these elements, in the same method. Most of those were relaxed by a learned potential and then loosely by DFT, which in a few left the potential's cell as it was.", "In our tests the cohesive energies of 22 transition metals missed by 0.4 eV per atom on average, and a compound carries its elements' errors in proportion.", "A label such as Cs1 counts that element's sites, in the structure's order.", "The formation energy is relative to bcc Cs, hcp Y (ferromagnetic in r²SCAN+rVV10, unlike the real metal; the moments lower that metal by about 40 meV per Y atom), hcp Sc (ferromagnetic in r²SCAN+rVV10, unlike the real metal; the moments lower that metal by about 40 meV per Sc atom) and trigonal Se.", "Our list of phases has no other structure of this formula, so none was compared.", "The gap in r²SCAN+rVV10 is typically 20 to 30% too narrow, by our tests."], "values": {"formation_energy_eV_per_atom": -1.979, "energy_above_hull_meV_per_atom": 7, "cohesive_energy_eV_per_atom": 4.6, "band_gap_eV": 1.95, "gap_is_direct": false, "least_direct_gap_eV": 2.4, "density_g_per_cm3": 4.91, "volume_Å3_per_atom": 30.89, "magnetic_order": "none", "dimensions_of_bonding": 3, "is_polar": false, "nearest_neighbours_Å": {"Sc–Se": 2.76, "Y–Se": 2.87, "Cs–Se": 3.52}, "neighbours": {"Cs1": "6 Se (4 at 3.52 and 2 at 3.60 Å)", "Cs2": "6 Se (2 at 3.53, 2 at 3.54 and 2 at 3.59 Å)", "Y": "6 Se (2 at 2.87 and 4 at 2.88 Å) [YSe₆ octahedron, angles 83 to 95°]", "Sc": "6 Se (4 at 2.76 and 2 at 2.77 Å) [ScSe₆ octahedron]", "Se1": "1 Sc at 2.77 Å, 2 Y at 2.88 Å and 3 Cs (2 at 3.54 and 1 at 3.60 Å)", "Se2": "1 Sc at 2.76 Å, 2 Y at 2.87 and 2.88 Å and 3 Cs (1 at 3.52, 1 at 3.53 and 1 at 3.59 Å)"}, "lowest_mixture_of_other_formulas": [{"formula": "CsYSe2", "space_group": "R-3m", "share_of_atoms": 0.667, "formation_energy_eV_per_atom": -2.045, "structure_is_by_analogy": true}, {"formula": "CsScSe2", "space_group": "P6_3/mmc", "share_of_atoms": 0.333, "formation_energy_eV_per_atom": -1.867, "structure_is_from": "Alexandria"}], "energy_above_that_mixture_meV_per_atom": 7}, "structure": {"cell": {"a": 7.186, "b": 12.448, "c": 8.627, "beta": 106.12}, "sites": [["Cs", "2a", 0, 0, 0], ["Cs", "4g", 0, 0.3302, 0], ["Y", "4h", 0, 0.1664, 0.5], ["Sc", "2d", 0, 0.5, 0.5], ["Se", "4i", 0.2402, 0, 0.6849], ["Se", "8j", 0.2219, 0.3393, 0.6834]], "relaxed_in": "r²SCAN+rVV10", "before_relaxation": {"source": "a calculated one from the Alexandria database", "space_group": "C2/m", "cell": {"a": 7.285, "b": 12.617, "c": 8.689, "beta": 106.24}, "sites": [["Cs", "2a", 0, 0, 0], ["Cs", "4g", 0, 0.3306, 0], ["Y", "4h", 0, 0.1664, 0.5], ["Sc", "2d", 0, 0.5, 0.5], ["Se", "4i", 0.2397, 0, 0.6836], ["Se", "8j", 0.2215, 0.3393, 0.6823]]}}, "notes_on_the_results": {"notes": ["Through its 6 Se, Y shares edges with 3 Y and 3 Sc. Through its 6 Se, Sc shares edges with 6 Y. That count leaves out Cs.", "No moments survive from a start with parallel spins.", "The band gap is indirect, from Γ to the zone-boundary point k = (0, 1, 0). The least direct gap lies at a point near k = (0.5, 0.29, −0.45). Here k is in the reciprocal axes of the conventional cell."], "on_the_method": {"known_error": "On compounds with a large volume per atom in our tests, it missed measured formation enthalpies by 0.06 eV per atom and volumes by 1.7% on average. Its competing phases and elements may have used any of our builds. Put on one zero, their energies agreed within 0.13 meV per atom in nine of ten, but about one magnetic run in fifty ended in another state."}}, "run_times": {"relaxation_and_ground_state": ["The learned potential PET-MAD, first guess at the structure, which DFT may not use (12 atoms): 18 s on 4 vCPUs (AMD EPYC).", "r²SCAN+rVV10 single point (12 atoms, 24 k-points, spin-polarised): 24 s on 4 vCPUs (Intel Xeon).", "r²SCAN+rVV10 single point (12 atoms, 108 k-points): 5 s on 16 vCPUs (AMD EPYC).", "r²SCAN+rVV10 relaxation (12 atoms, 24 k-points, 5 steps): 7 s on 16 vCPUs (AMD EPYC).", "r²SCAN+rVV10 single point with band energies, 3 runs (12 atoms, 30 k-points): from 13 s (bands at 68 k-points) to 16 s (bands at 52 k-points) on 16 vCPUs (Intel Xeon), summing to 43 s.", "Together these used 17 vCPU-minutes."]}}